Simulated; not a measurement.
{"formula": "CoSb2", "space_group": "Pnnm", "property": "surface energy and work function", "of": {"face": "(0 1 0)", "termination": "Sb, with Co at 0.91 Å beneath it as cut"}, "method": {"name": "r²SCAN on a slab", "program": "dft", "known_error": "In our r²SCAN tests, work functions were 0.2 eV too low on average and up to 0.7 (37 faces of 16 crystals), and five elements' mean surface energies within 21% of measurement; compounds' are untested."}, "notes": ["The slab has no spin, so any moment that Co would take up at the face is left out.", "The surface stress is rough: in our test on one face of a metal, it went from 0.8 to 1.9 N/m with the mesh and the thickness.", "The cut breaks 10.6 Co–Sb (2.55 Å) bonds per nm², for the two new faces together.", "The slab is bare and stoichiometric. A learned potential (PET-OMat) chose its cut and starting positions, from which r²SCAN relaxed it. A reconstruction may have been missed, and no other thickness was tried.", "The values leave out spin–orbit coupling.", "The remaining notes are on the crystal's structure and ground state.", "A real form can lie above another if it is made at high pressure or temperature. DFT can also misrank two forms, as r²SCAN puts rutile above anatase, and hcp Co above bcc.", "r²SCAN puts the magnetic metals Cr, Fe and Co too low in energy beside many of their compounds, so one that has been made can seem unstable, most of all where that element is among its competing phases."], "caution": "The crystal's structure or ground state is in some doubt; see the notes after the results.", "structure": {"cell": {"a": 5.575, "b": 6.386, "c": 3.391}, "sites": [["Co", "2a", 0, 0, 0], ["Sb", "4g", 0.2006, 0.3581, 0]], "relaxed_in": "r²SCAN", "starting_structure": "a calculated one from the Materials Project", "slab": {"atoms": 12, "thickness_A": 12.8, "surface_cell": {"a": 3.39, "b": 5.57, "gamma": 90.0}}}, "values": {"surface_energy_J_per_m2": 1.1, "work_function_eV": 4.77, "tensile_surface_stress_averaged_over_directions_N_per_m": 0.3, "outer_atoms_move_out_from_slab_middle_A": {"Sb": 0.04}}, "ground_state": {"method": "r²SCAN", "program": "dft", "energy_above_hull_meV_per_atom": 46, "magnetic_order": "none"}, "notes_on_the_results": {"notes": ["The remaining notes are on the crystal's structure and ground state.", "Another structure of this formula, one from the Materials Project in space group P2_1/c, lies 10 meV per atom below the crystal."]}, "run_times": {"this_property": ["The learned potential PET-OMat, first guess at the structure, which DFT may not use (6 atoms): 11 s on 4 vCPUs (AMD EPYC).", "The learned potential PET-OMat, screening and relaxations of candidate slabs, 3 runs (at most 112 atoms): from 50 s (1 face) to 4.2 min (13 faces) on 16 vCPUs (AMD EPYC), summing to 6.1 min.", "r²SCAN relaxation in a fixed cell, 3 runs (cell with vacuum): from 22 s (12 atoms, 77 k-points, 4 steps) to 59 s (30 atoms, 36 k-points, 5 steps) on 16 vCPUs (AMD EPYC), summing to 2.1 min.", "r²SCAN single point, 5 runs: from 13 s (6 atoms, 1,760 k-points) to 44 s (30 atoms, 81 k-points, cell with vacuum) on 16 vCPUs (AMD EPYC), summing to 2.1 min.", "r²SCAN single point (12 atoms, 160 k-points, cell with vacuum): 57 s on 4 vCPUs (AMD EPYC).", "Together these used 2.8 vCPU-hours.", "These runs were for 3 cuts of its faces together."]}}